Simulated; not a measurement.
{"formula": "BaNi2Si2", "space_group": "P4/nmm", "property": "optical response and colour of a metal", "method": {"name": "r²SCAN", "program": "dft", "known_error": "In our tests on 21 metals, its reflectance near 633 nm missed the measured one by 4 percentage points in the median, but by 19 to 28 in copper, TiN and AuAl₂, and in an earlier test by 38 in VN."}, "notes": ["The spectrum is that of independent particles, without local fields or spin–orbit coupling. The free electrons' damping isn't calculated, but taken as 0.1 eV. The transitions between bands are smeared by 0.1 eV, and their lifetimes, which would smooth peaks and dips, are left out.", "A reflectance is a flat surface's at normal incidence, and the colour is that of its mirror reflection in daylight. They and ε are means over polarisations. The film is free-standing and has that mean ε, and the sunlight is AM1.5G. The sphere is far smaller than the wavelength, and a value for a range is a mean over photon energy.", "The lowest plasmon is taken as the first energy at which ε₁ rises through zero with an ε₂ under 2, or under 5 if that zero is sharp. The strongest peak of energy loss can lie far higher. Over 8 eV ε₁ often grazes zero, so the plasmon can be many eV wide, and another zero could have counted. Its energy hasn't been tested against measurement."], "caution": "The crystal's structure or ground state is in some doubt; see the notes after the results.", "structure": {"origin_choice": 2, "cell": {"a": 4.059, "c": 11.651}, "sites": [["Ba", "2c", 0.25, 0.25, 0.2522], ["Ni", "2a", 0.75, 0.25, 0], ["Ni", "2c", 0.25, 0.25, 0.5889], ["Si", "2b", 0.75, 0.25, 0.5], ["Si", "2c", 0.25, 0.25, 0.9132]], "relaxed_in": "r²SCAN", "starting_structure": "a guess, made by putting other elements into a known structure and scaling its cell"}, "values": {"unscreened_plasma_energy_of_free_electrons_eV": 4.68, "least_unscreened_plasma_energy_over_polarisations_eV": 2.25, "polarisation_of_plasmon_and_onset": "across c", "lowest_plasmon_eV": 12.05, "interband_onset_eV": null, "reflectance_percent": {"450 nm": 41, "550 nm": 49, "633 nm": 52, "650 nm": 52}, "permittivity_at_633_nm": {"ε1": -2.2, "ε2": 14}, "interband_ε2": {"0.5 eV": 26, "0.75 eV": 16, "1 eV": 23, "1.25 eV": 16, "1.5 eV": 15, "2 eV": 14, "3 eV": 7.9, "5 eV": 7.8}, "plasmonic_quality_−ε1/ε2_at_633_nm": 0.15, "colour_CIELAB": {"L*": 76, "a*": -2, "b*": 7, "C*": 8}, "sunlight_absorbed_by_an_opaque_piece_percent": 44, "daylight_through_a_10_nm_film_percent": 35, "width_of_hyperbolic_range_eV": 0.0, "absorption_of_a_small_sphere_in_water_um2_per_um3": {"400 to 700 nm": 25, "700 to 1350 nm": 7.6}, "mean_interband_ε2_from_800_to_2500_nm": 18}, "ground_state": {"method": "r²SCAN", "program": "dft", "energy_above_hull_meV_per_atom": 144, "magnetic_order": "none"}, "notes_on_the_results": {"notes": ["The free electrons' plasma energy is 4.68 eV (5.5 across c and 2.3 along c). The plasmon is given for light polarised across c, where the crystal conducts best. That polarisation's ε₁ first rises through zero at 3.79 eV, but with an ε₂ of 6.0 that is too damped to count as a plasmon. The lowest zero that is sharp, or has little loss, is the plasmon at 12.05 eV.", "Up to 8 eV, the mean ε₂ of the transitions between bands has local peaks of 7.8 at 5.0 eV and 6.3 at 7.4 eV. For light polarised across c, the ε₂ of the transitions between bands is already over 1 at 0.3 eV, the lowest energy that is looked at, so no onset is given. A clear window, in which it stays under 1 just above the plasmon, is looked for only where the plasmon lies under 5 eV.", "At 633 nm, by axis, ε is −3.6 + 13i across c and 0.76 + 16i along c. Depending on the polarisation, it reflects 53% across c and 49% along c, a contrast of 4 points.", "The absorption of a small sphere of it in water has no strong, clear peak between 0.5 and 5 eV, but rises to 55 μm² per μm³ by 5 eV. The sphere's plasmon needs ε₁ near −3.5 and a small ε₂.", "From 0.74 eV to 1.99 eV, ε₁ is negative for one polarisation and positive for another, and that is the widest of several such stretches. But to count as hyperbolic it has to be larger in size than ε₂ in both, and no such range is 0.05 eV wide. Within that stretch it comes nearest at 0.88 eV, where ε is −23 + 23i across c and 5.2 + 22i along c.", "The remaining notes are on the crystal's structure and ground state.", "The crystal's relaxation moved far from the starting structure.", "The crystal lies 144 meV per atom above another structure of this formula, a measured one (COD 7221340) in space group Cmcm."]}, "run_times": {"this_property": ["r²SCAN single point with independent-particle optics (10 atoms, 324 k-points, 162-point k-mesh for the optics, 144 bands, k·p interpolation between the k-points): 2.4 min on 4 vCPUs (Intel Xeon)."]}}